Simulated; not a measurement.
{"formula": "C16H14N2O4Pb", "space_group": "C2/c", "property": "surface energy and band edges", "of": {"face": "(1 1 -1)", "termination": "H, with H (out of C3OH2) at 0.55 Å, C (out of CN) at 0.87 Å, H (out of C2H) at 1.22 Å, CO (out of C3OH3) at 1.89 Å, H (out of OH2) at 2.47 Å, OH (out of OH2) at 2.79 Å, H at 2.93 Å, C2H3 (out of C3OH3) at 3.33 Å, C at 3.51 Å, H at 3.62 Å, 2 C (out of C2H) at 3.89 Å, CH2 at 4.21 Å, N (out of CN) at 4.31 Å, PbC at 4.49 Å, C3OH (out of C3OH2) at 4.72 Å, C2O at 5.06 Å and C2NH at 5.51 Å beneath it as cut"}, "method": {"name": "r²SCAN+rVV10 on a slab", "program": "dft"}, "notes": ["The cut isn't flat, but goes round some atoms.", "The cut breaks 1.7 Pb–O (2.65 Å) bonds per nm², for the two new faces together.", "The slab is bare and stoichiometric. A learned potential (PET-OMat) chose its cut and starting positions, from which r²SCAN+rVV10 relaxed it.", "The values leave out spin–orbit coupling.", "The remaining notes are on the crystal's structure and ground state.", "The gap in r²SCAN+rVV10 is typically 20 to 30% too narrow, by our tests."], "caution": "Some of these results are doubtful; see the notes after them.", "values": {"surface_energy_J_per_m2": null, "ionisation_energy_eV": null, "electron_affinity_eV": null}, "structure": {"cell": {"a": 10.88, "b": 20.422, "c": 6.92, "beta": 106.18}, "sites": [["N", "8f", 0.068, 0.1575, 0.4486], ["H", "8f", 0.0675, 0.3811, 0.427], ["H", "8f", 0.0841, 0.4105, 0.897], ["H", "8f", 0.0824, 0.5022, 0.4159], ["H", "8f", 0.1539, 0.109, 0.71], ["H", "8f", 0.1779, 0.3194, 0.7371], ["H", "8f", 0.1574, 0.4501, 0.1284], ["H", "8f", 0.2242, 0.2091, 0.9093], ["Pb", "4e", 0, 0.0538, 0.25], ["C", "8f", 0.0361, 0.3356, 0.3476], ["C", "8f", 0.0359, 0.2154, 0.3544], ["C", "8f", 0.0724, 0.2758, 0.4546], ["C", "8f", 0.1317, 0.1568, 0.6415], ["C", "8f", 0.1439, 0.2738, 0.6586], ["C", "8f", 0.1381, 0.4535, 0.9649], ["C", "8f", 0.1715, 0.214, 0.7525], ["C", "8f", 0.2349, 0.0428, 0.083], ["O", "8f", 0.1805, 0.0125, 0.5698], ["O", "8f", 0.1888, 0.0951, 0.1304]], "relaxed_in": "r²SCAN+rVV10", "starting_structure": "a measured one from the Crystallography Open Database", "slab": {"atoms": 148, "thickness_A": 12.4, "surface_cell": {"a": 11.15, "b": 11.57, "gamma": 67.8}}}, "ground_state": {"method": "r²SCAN+rVV10", "program": "dft", "energy_above_hull_meV_per_atom": 151, "magnetic_order": "none"}, "notes_on_the_results": {"notes": ["More than 3.5 Å below the face, neighbouring atoms move 1.0 Å against each other as the slab relaxes, so it may no longer be a piece of this crystal. So its figures are unreliable, and none is given as a value.", "The remaining notes are on the crystal's structure and ground state.", "Its volume ends 7% smaller and its cell's c ends 7% shorter than in the measured structure from which it began. The calculation leaves out thermal and zero-point expansion."], "on_the_method": {"known_error": "None applies, since it gives no value."}}, "run_times": {"this_property": ["The learned potential PET-OMat, first guess at the structure, which DFT may not use (74 atoms): 34 s on 4 vCPUs (AMD EPYC).", "The learned potential PET-OMat, screening and relaxations of candidate slabs, 6 runs: from 9 s (at most 128 atoms) to 14 min (at most 200 atoms, 5 faces) on 16 vCPUs, summing to 37 min.", "r²SCAN+rVV10 relaxation in a fixed cell, 5 runs (cell with vacuum): from 60 s (222 atoms, 6 k-points, 7 steps) to 2.9 min (148 atoms, 4 k-points, 25 steps) on 16 vCPUs (AMD EPYC), summing to 9.4 min.", "r²SCAN+rVV10 single point, 11 runs: from 8 s (74 atoms, 18 k-points) to 67 s (222 atoms, 6 k-points, cell with vacuum) on 16 vCPUs, summing to 5.0 min.", "r²SCAN+rVV10 single point with band energies, 4 runs: from 6 s (74 atoms, 12 k-points, bands at 1 k-point) to 78 s (222 atoms, 6 k-points, bands at 17 k-points, cell with vacuum) on 16 vCPUs (AMD EPYC), summing to 2.9 min.", "HSE06 single point with band energies (74 atoms, 20 k-points, bands at 1 k-point): 91 s on 32 vCPUs (Intel Xeon).", "HSE06 single point, 2 runs (148 atoms, 4 k-points, cell with vacuum): 72 s to 1.9 min each on 16 vCPUs (AMD EPYC).", "Together these used 16 vCPU-hours.", "These runs were for 3 cuts of its faces together."]}}